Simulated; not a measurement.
{"formula": "BaAg2GeSe2S2", "space_group": "C2", "property": "Bader charges", "method": {"name": "r²SCAN+rVV10, with Bader's analysis of the density", "program": "our DFT code", "known_error": "In our tests on over 100 crystals, our DFT code's and VASP's mean charges of an element differed by 0.01 e in the median, and by about 0.3 e at most, in perchlorates, where our DFT code's match a calculation with all the electrons."}, "notes": ["A Bader charge is not an oxidation state: in a salt it's usually smaller, and in an alloy it also counts how the atoms share the space.", "Our own script averages the atoms' charges, and gives any maximum of the density on a bond between two like atoms of a non-metal or metalloid to those atoms.", "The remaining notes are on the crystal's structure and ground state.", "r²SCAN+rVV10 puts Cu's and Ag's filled d levels too high, so such a compound's gap is typically 0.6 to 1.1 eV too narrow, and can close."], "values": {"mean_charges_e": {"Ag": 0.34, "Ba": 1.51, "Ge": 1.24, "Se": -0.79, "S": -0.92}, "mean_basin_volumes_Å3": {"Ag": 21.7, "Ba": 26.6, "Ge": 13.7, "Se": 30.4, "S": 27.0}}, "structure": {"cell": {"a": 10.664, "b": 6.895, "c": 7.103, "beta": 130.57}, "sites": [["Ag", "4c", 0.1914, 0, 0.6772], ["Ba", "2a", 0, 0.9782, 0], ["Ge", "2b", 0, 0.5046, 0.5], ["Se", "4c", 0.1553, 0.3035, 0.8532], ["S", "4c", 0.1634, 0.6864, 0.4805]], "relaxed_in": "r²SCAN+rVV10", "starting_structure": "a calculated one from the Open Quantum Materials Database"}, "ground_state": {"method": "r²SCAN+rVV10", "program": "our DFT code", "energy_above_hull_meV_per_atom": 4, "magnetic_order": "none"}, "run_times": {"this_property": ["Our DFT code, r²SCAN+rVV10 single point with Bader charges (8 atoms, 192 k-points): 41 s on 4 vCPUs (AMD EPYC)."]}}